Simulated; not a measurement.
{"formula": "RbGaSbH", "space_group": "P3m1", "property": "spin–orbit splittings at the band edges", "method": {"name": "r²SCAN with spin–orbit coupling", "program": "dft", "known_error": "In our tests on 11 semiconductors with no atom heavier than tellurium, r²SCAN's split-off energies were typically 5% under the measured ones (in Carrier and Wei, arXiv:cond-mat/0403409), while its gaps are usually too narrow, and its spin splittings have had only one test against measurement (Sakano et al., arXiv:1205.3005)."}, "notes": ["The bands, and so the gap, were made self-consistent with spin–orbit coupling, with no atom moved.", "The remaining notes are on the crystal's structure and ground state.", "Without spin–orbit coupling, a narrow gap in r²SCAN+rVV10 of a compound of Sb, Te, Hg or Tl can be too wide as well as too narrow.", "With spin–orbit coupling a gap in r²SCAN+rVV10 is usually too narrow, so it needn't be nearer the real one than the gap without."], "caution": "Some of these results are doubtful; see the notes after them.", "values": {"r²SCAN_gap_without_the_coupling_eV": 1.11, "r²SCAN_gap_with_the_coupling_eV": 0.92, "valence_top_at": "A", "conduction_bottom_at": "A", "valence_spin_splitting_meV": 0, "valence_spin_splitting_coefficient_α_eV_Å": "under 0.05", "conduction_spin_splitting_meV": 5, "conduction_spin_splitting_coefficient_α_eV_Å": 0.58}, "structure": {"cell": {"a": 4.378, "c": 6.194}, "sites": [["Rb", "1a", 0, 0, 0], ["Ga", "1b", "1/3", "2/3", 0.4144], ["Sb", "1c", "2/3", "1/3", 0.5585], ["H", "1b", "1/3", "2/3", 0.1522]], "relaxed_in": "r²SCAN+rVV10", "starting_structure": "a calculated one from the Alexandria database"}, "ground_state": {"method": "r²SCAN+rVV10", "program": "dft", "energy_above_hull_meV_per_atom": 0, "magnetic_order": "none"}, "notes_on_the_results": {"notes": ["Without the coupling, the valence edge at A has three levels within 401 meV. With it, the second pair of levels there lies 266 meV lower than the first, and the third 752 meV lower. The closest fit to one threefold level has a split-off energy of 512 meV. That doesn't count as a value, since levels so far apart may be unrelated, and fit by chance.", "Without the coupling, the conduction edge isn't a threefold level that lies clear of the other bands, so it gets no split-off energy.", "Spins at the valence edge: the band's two branches lie within 1 meV of each other. Near A they have no splitting that is linear in k, or one with a coefficient under 0.05 eV Å.", "Spins at the conduction edge: the band's two branches lie 5.0 meV apart. The edge lies 0.004 Å⁻¹ from A, where time reversal makes them meet, and 1.2 meV lower than the band there. Near A they part by 2αk, with a linear coefficient α of 0.58 eV Å across [0 0 1] and next to nothing along it. The spins circle round the point at right angles to k, in Rashba's pattern. Their component along any one axis makes up at most 50% of their squared length, with each direction of k weighted by its splitting squared. Rashba's pattern makes up 100% of the spins' squared length, with the same weights."]}, "run_times": {"this_property": ["r²SCAN single point, 2 runs (4 atoms): 3 s (108 k-points) and 11 s (450 k-points) on 4 vCPUs.", "r²SCAN single point with band energies, 3 runs (4 atoms, 108 k-points): from 5 s (bands at 15 k-points) to 9 s (bands at 103 k-points) on 4 vCPUs (Intel Xeon), summing to 20 s.", "r²SCAN+SOC single point with band energies (4 atoms, 108 k-points, with a search for the band edges over many further k-points): 11 s on 16 vCPUs (Intel Xeon).", "Together these used 5.2 vCPU-minutes."]}}